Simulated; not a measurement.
{"formula": "Ti4NbRu", "space_group": "C2/m", "property": "plasma frequency and Fermi velocity", "method": {"name": "r²SCAN", "program": "The DFT code and BoltzTraP2 26.3.1", "known_error": "In our tests on 28 metals, its plasma frequencies missed the measured ones by 13% in the median and were mostly too high, most of all in the magnets Fe and FeSn, at 1.7 and 2.6 times the measured."}, "notes": ["BoltzTraP2 interpolated the bands from 1598 irreducible k-points. The sums over the Fermi surface are at 300 K, without spin–orbit coupling. The plasma frequency is Drude's, unscreened. All electrons are taken to have one mean free path λ, which isn't calculated. Correlations that make electrons heavier are left out.", "These are the figures of the magnetic order that is given, and can change much with that order."], "caution": "The crystal's structure or ground state is in some doubt; see the notes after the results.", "structure": {"cell": {"a": 9.544, "b": 4.467, "c": 5.612, "beta": 125.23}, "sites": [["Ti", "4i", 0.3135, 0, 0.6722], ["Ti", "4i", 0.3438, 0, 0.1916], ["Nb", "2a", 0, 0, 0], ["Ru", "2c", 0, 0, 0.5]], "relaxed_in": "r²SCAN", "starting_structure": "a calculated one from the Alexandria database"}, "values": {"plasma_frequency_eV": 3.66, "rms_fermi_velocity_1e5_m_per_s": 2.71, "resistivity_times_mean_free_path_1e-16_ohm_m2": 11.0, "lowest_plasma_frequency_eV": 2.84, "highest_plasma_frequency_eV": 4.44, "resistivity_times_mean_free_path_along_best_axis_1e-16_ohm_m2": 7.49, "resistivity_times_mean_free_path_along_worst_axis_1e-16_ohm_m2": 18.1, "spin_polarisation_of_current_percent": 0}, "ground_state": {"method": "r²SCAN", "program": "dft", "energy_above_hull_meV_per_atom": 40, "magnetic_order": "ferromagnetic", "kind_of_order_is_decided_in_this_method": false}, "notes_on_the_results": {"notes": ["The plasma frequency is 4.44 eV along c, 3.52 along b and 2.84 normal to the bc plane, with a root mean square of 3.66.", "The resistivity times λ is 7.49 × 10⁻¹⁶ Ω m² at 2° from c, 12.0 along b and 18.1 at 2° from the normal to the bc plane, with a harmonic mean of 11.0.", "The mean plasma frequency is 2.59 eV for the majority spin and 2.59 eV for the minority spin, which add in squares. In these sums the two spins have 0.60 and 0.54 states per eV and atom, with root-mean-square velocities of 2.64 and 2.78 × 10⁵ m/s. With one relaxation time, the current's spin polarisation is 0%.", "The remaining notes are on the crystal's structure and ground state.", "The magnetic order is undecided, since the lowest states are too close to rank with confidence. DFT often gives a metal weak moments that the real one lacks, so this one's may not be real."]}, "run_times": {"this_property": ["r²SCAN single point with band energies, 6 runs (6 atoms, 972 k-points, spin-polarised): from 22 s (bands at 209 k-points) to 37 s (bands at 799 k-points) on 16 vCPUs (AMD EPYC), summing to 2.8 min.", "BoltzTraP2, band interpolation and Boltzmann transport, 3 runs (6 atoms, 14 bands): from 6 s (209 irreducible k-points) to 14 s (1,598 irreducible k-points) on 4 vCPUs (Intel Xeon), summing to 27 s.", "Together these used 46 vCPU-minutes."]}}